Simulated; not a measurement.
{"formula": "YCuGe", "space_group": "P6_3/mmc", "property": "electron–phonon coupling and superconductivity", "method": {"name": "Harmonic phonons and their coupling to the electrons by linear response in r²SCAN, without spin–orbit coupling, and then the isotropic Eliashberg equations, with an assumed μ* of 0.13, the conventional value (arXiv:cond-mat/9604124), which we take at the phonons' root mean square energy", "program": "dft", "known_error": "In our tests on 39 superconductors it gave 0.3 to 5.5 times the measured transition temperature, and typically 1.3 times, on 20 its λ was typically 1.5 times the value inferred from experiment, and a few metals that hardly superconduct, or don't, got transitions of up to 12 K."}, "notes": ["The mesh of phonons stands for a supercell 13 Å wide. The electrons' smearing of 0.4 eV, with which the phonons were calculated, can hide a weak charge-density wave. For the sums over the Fermi surface, the phonons and their coupling were interpolated onto a much denser mesh.", "The anisotropic transition temperature is from equations that let the gap vary over the Fermi surface, and follow the density of states away from the Fermi level.", "With an eighth of the points on the mesh for the Fermi surface, λ comes out within 1%. The full mesh's density of states is within 3% of the converged one. The phonons' own mesh wasn't refined. At q = (0.5, 0, 0) and q = (0.5, 0, 0.5) in the reciprocal axes of the cell that is given, where a distortion would double the primitive cell, the phonons are merely interpolated, so an instability there could be missed.", "A transition temperature of zero means that none was found down to 0.1 K."], "caution": "The crystal's structure or ground state is in some doubt; see the notes after the results.", "structure": {"cell": {"a": 4.181, "c": 7.581}, "sites": [["Y", "2a", 0, 0, 0], ["Cu", "2c", "1/3", "2/3", 0.25], ["Ge", "2d", "1/3", "2/3", 0.75]], "relaxed_in": "r²SCAN", "starting_structure": "a calculated one from the Open Quantum Materials Database"}, "values": {"electron_phonon_coupling_lambda": 0.34, "lambda_by_the_element_that_moves": {"Y": 0.1, "Cu": 0.13, "Ge": 0.11}, "three_lowest_branches_share_of_lambda_percent": 39, "most_strongly_coupled_share_of_the_zone_that_gives_half_of_lambda_percent": 13, "superconducting_temperature_K": 0.0, "superconducting_temperature_at_other_mu_star_K": {"0.10": 0.17, "0.16": 0}, "superconducting_temperature_anisotropic_K": 0.11, "sommerfeld_coefficient_with_phonon_enhancement_mJ_per_K2_per_mol_of_formula_units": 3.5, "states_of_both_spins_at_fermi_level_per_eV_per_atom": 0.37, "plasma_energy_eV": 2.6, "root_mean_square_fermi_speed_1e6_m_per_s": 0.37, "coupling_weighted_logarithmic_mean_phonon_energy_meV": 12, "coupling_weighted_root_mean_square_phonon_energy_meV": 15, "lambda_times_mean_square_phonon_energy_meV2": 74, "phonon_energy_below_which_half_of_lambda_lies_meV": 12, "highest_phonon_energy_meV": 31}, "ground_state": {"method": "r²SCAN", "program": "dft", "energy_above_hull_meV_per_atom": 0, "magnetic_order": "none"}, "notes_on_the_results": {"notes": ["The remaining notes are on the crystal's structure and ground state.", "Learned potentials relaxed some other structures of this formula and put them higher, and DFT didn't calculate them, so one may still be lower."]}, "run_times": {"this_property": ["r²SCAN single point, 2 runs (6 atoms): 6 s (108 k-points) and 15 s (1,008 k-points) on 4 vCPUs (Intel Xeon).", "r²SCAN relaxation (6 atoms, 405 k-points, 2 steps): 9 s on 4 vCPUs (Intel Xeon).", "r²SCAN DFPT electron–phonon coupling with its ground state, Boltzmann resistivity and Eliashberg equations (6 atoms, 486 k-points, 18-point q-mesh, 9,216-point fine k- and q-mesh): 11 min on 60 vCPUs (Intel Xeon).", "Together these used 11 vCPU-hours."]}}